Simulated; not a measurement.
{"fragment": "Ti(cyclo[CCHCHCHCH])Cp", "formula": "TiC10H9", "abbreviations": {"Cp": "cyclopentadienyl, C5H5"}, "face": "TiN(100)", "about": "Part of a network of reactions for the thermal atomic layer deposition of TiN on itself. The slab was cut from the crystal at rev-vdW-DF2's lattice (a = 4.230 Å), and is 6.4 Å thick, with its lowest 50% of atoms held and N and Ti outermost. In rev-vdW-DF2 it had the lowest surface energy of 6 endings with the film's own formula, of 6 low-index faces that aren't polar, each in its smallest cell. In rev-vdW-DF2's tests of this slab with Cl, CO and an adatom, a finer k-mesh than the energies' moved an energy of adsorption by up to 0.03 eV (1.4%), a wider cell (where the site was the same) by 0.010 eV (0.5%), and more held layers by 0.12 eV (6.2%), where the percentages are of those energies' mean size. Its low work function can bring the program's warning of density in the vacuum, but 7.5 Å more vacuum moved the energies of NH₃, NH₂ and Br by under 0.001 eV (0.1% of their binding). Vibrations are taken on a rigid slab, so by the reduced mass the stretch of a bond to one of its N, other than H's, can be a quarter or more too low.", "method": "Plane-wave PAW DFT. rev-vdW-DF2 made the structures and vibrations, from starts that learned potentials proposed, and r²SCAN+rVV10, optB88-vdW and RPBE are single points on those structures. optB88-vdW is close kin to rev-vdW-DF2, so their agreement shows little, and RPBE has no dispersion, so it binds large fragments too weakly. A star marks what is adsorbed. Each fragment is alone in its cell on a clean face, where a film that grows is crowded and rough. Energies are electronic, with no zero-point energy unless they say so. The slab is Ti60N60, with its lowest 60 atoms held, in a cell of 1.34 nm² by 25 Å, with a dipole correction. Its k-mesh is 2×2 shifted for structures and 2×2 shifted for energies, which are extrapolated from a Gaussian smearing of 0.2 eV. Each energy had a search for lower electronic states. rev-vdW-DF2's also tested for a magnet, and the other methods have spin only where it found one. Free molecules and solids were relaxed in rev-vdW-DF2 too, in cells and meshes of their own, and each method has one cutoff for them and the slab. Atoms count as bonded within 1.22 times the sum of their covalent radii plus 0.1 Å, and hollows of different stacking aren't told apart. Wavenumbers are with the slab held still, so by the reduced mass the stretch of a bond to one of its atoms is too low, by up to about half where that atom is much the lighter.", "search": "The learned potential PET-MAD relaxed 112 starts, which were made by docking it at random sites. It then tried 96 changes to the lowest. Another learned potential relaxed 144 more starts. DFT relaxed 4 of the proposed structures.", "known_errors": ["Against 9 binding energies of H, O and small molecules on Ru, Rh and Ir, derived from measurements, the mean absolute error was 0.33 eV (29% of the mean size) in rev-vdW-DF2, 0.49 (43%) in r²SCAN+rVV10, 0.33 (29%) in optB88-vdW and 0.29 (25%) in RPBE. In rev-vdW-DF2, all of them were too strong. RPBE's error is mostly that of NH₃ and two alkanes, which it binds too weakly or not at all. In rev-vdW-DF2, 7 differences between them of over 0.2 eV (0.61 on average) were 25% off, and 100% had the right sign. So rev-vdW-DF2 missed our pass mark (0.2 eV and 25%, with differences under 50% off and 85% right in sign). Trends between faces are barely tested. No measured case had a halogen, a precursor or a large ligand, or was on Mo or a compound.", "In all 26 whole reactions that were checked against tabulated enthalpies (of metal halides, carbonyls and RuO₄), all four methods put the way from the gaseous precursor to the film too far uphill, by a mean 1.6 to 1.9 eV a molecule (47% to 57% of the mean size). Their spread doesn't show this error, and how it's shared among the steps is unknown.", "A random 75 early fragments were searched again, about three times as hard and from another seed. In rev-vdW-DF2 that found a state over 0.1 eV lower (3% of a mean formation energy) in 6 of them, by at most 0.8 eV. The larger ones among them had had about 50 to 65 starts on PET-MAD, where later ones have 112."], "first_starts_that_became_something_else_on_PET-MAD": {"TiH(cyclo[CCCHCHCH])(Cp)*": 4, "Ti([CH]1[CH][CH][C]([CH]2[CH][CH][CH][CH]2)[CH]1)*": 2}, "formation_energy_eV": {"reaction": "Ti(solid) + 10 CH4(g) → Ti(cyclo[CCHCHCHCH])(Cp)* + 15.5 H2(g)", "rev-vdW-DF2": 9.74, "r²SCAN+rVV10": 10.69, "optB88-vdW": 9.47, "RPBE": 12.59, "range": "3.12 eV, 29% of their mean size (1.22 eV without RPBE)", "signs": "agree"}, "in_rev-vdW-DF2": {"bonded": "Ti to 1 N and 4 Ti; C to 1 Ti (×2); H to 1 Ti", "bonds_to_the_slab_Å": {"Ti1–N(s)": [2.25], "Ti1–Ti(s)": [3.23, 3.32, 3.32, 3.33], "C6–Ti(s)": [2.55], "H7–Ti(s)": [2.11], "C12–Ti(s)": [2.11]}, "own_bonds_Å": {"Ti1–C2": 2.44, "Ti1–C4": 2.42, "C2–C4": 1.41, "Ti1–C6": 2.41, "C4–C6": 1.43, "Ti1–C8": 2.42, "C6–C8": 1.43, "Ti1–C10": 2.44, "C2–C10": 1.43, "C8–C10": 1.41, "Ti1–C12": 2.22, "Ti1–C13": 2.32, "C12–C13": 1.44, "Ti1–C15": 2.5, "C13–C15": 1.42, "Ti1–C17": 2.5, "C15–C17": 1.42, "Ti1–C19": 2.32, "C12–C19": 1.44, "C17–C19": 1.42}, "bader_charge_e": -0.22, "bader_charges_e": {"Ti1": 1.42, "C2": -0.12, "C4": -0.15, "C6": -0.28, "C8": -0.15, "C10": -0.12, "C12": -0.48, "C13": -0.19, "C15": -0.12, "C17": -0.12, "C19": -0.19}, "work_function_eV": {"clean": 3.18, "with_it": 3.15}, "d_band_centre_of_the_bonded_atoms_when_clean_eV": 0.79, "moment_of_the_cell_μB": 1.25, "largest_move_of_a_slab_atom_Å": 0.19, "wavenumbers_cm-1": "46 62 76 94 124 148 159 193 212 232 277 280 287 351 408 582 591 601 642 756 772 773 793 821 824 824 836 846 851 879 903 958 993 1013 1017 1020 1039 1042 1058 1128 1134 1152 1230 1274 1338 1347 1369 1397 1401 1413 1432 2955 3101 3104 3117 3130 3135 3138 3154 3166", "poses_and_their_eV_above_it_on_the_structures_mesh": [["Ti to 1 N and 4 Ti; C to 1 Ti (×2); H to 1 Ti", 0.0], ["Ti to 1 N and 4 Ti; C to 1 Ti (×2)", 0.05]], "structure_Å": "Ti1 0.00 0.00 2.43; C2 1.53 -0.11 4.34; H3 1.49 0.64 5.12; C4 2.31 -0.05 3.17; H5 3.01 0.74 2.89; C6 2.07 -1.24 2.43; H7 2.78 -1.66 1.71; C8 1.12 -2.03 3.15; H9 0.75 -3.01 2.85; C10 0.79 -1.33 4.33; H11 0.10 -1.67 5.09; C12 -1.89 1.14 2.11; C13 -1.08 1.99 2.94; H14 -0.63 2.93 2.62; C15 -0.98 1.42 4.23; H16 -0.44 1.85 5.08; C17 -1.71 0.21 4.24; H18 -1.83 -0.45 5.09; C19 -2.26 0.03 2.95; H20 -2.88 -0.81 2.64; Ti(s) -1.82 1.09 0.00; Ti(s) 1.14 1.83 -0.09; Ti(s) -1.08 -1.86 -0.09; Ti(s) 1.85 -1.11 -0.11; N(s) 0.04 -0.02 0.19"}, "run_times": ["a search for a fragment's poses with the learned potential PET-MAD (140 atoms): 961 s on 16 vCPUs (AMD EPYC).", "relaxations with a learned potential, and not DFT (140 atoms): 29 s on one shared H100.", "rev-vdW-DF2 relaxation of a slab, 5 runs (120 to 140 atoms): 53 to 1,802 s each on 16 vCPUs (AMD EPYC, Intel Xeon).", "rev-vdW-DF2 single point on a slab, with a search for lower electronic states, 3 runs (120 to 140 atoms): 85 to 1,368 s each on 16 vCPUs (AMD EPYC, Intel Xeon).", "r²SCAN+rVV10 single point on a slab, with a search for lower electronic states, 2 runs (120 to 140 atoms): 297 to 691 s each on 16 vCPUs (Intel Xeon).", "optB88-vdW single point on a slab, with a search for lower electronic states, 2 runs (120 to 140 atoms): 63 to 1,273 s each on 16 vCPUs (AMD EPYC, Intel Xeon).", "RPBE single point on a slab, with a search for lower electronic states, 2 runs (120 to 140 atoms): 45 to 742 s each on 16 vCPUs (Intel Xeon).", "rev-vdW-DF2 force constants of an adsorbate by finite differences in the DFT code, 4 runs (140 atoms): 1,398 to 3,919 s each on 16 vCPUs (AMD EPYC, Intel Xeon)."]}